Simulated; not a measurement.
{"formula": "CuNb3O8", "space_group": "P2_1/c", "property": "point defect", "of": {"defect": "interstitial Nb"}, "method": {"name": "r²SCAN supercell at one k-point, searched from several starting structures in PBEsol, corrected for its size, and set against HSE06's band edges", "program": "VASP 6.6.1, with our DFT code for the band edges and the permittivity, and pydefect 0.10.1 for the correction"}, "notes": ["Charges from +3 to −1 were calculated, in a supercell of 96 atoms whose images lie 9.1 Å apart. There, at one mean-value k-point, away from Γ, VASP relaxed 14 defect structures with PBEsol, and then, with r²SCAN, the best at each charge that the defect held. A relaxation stops, often at its first step in the second functional, once it is predicted to gain under 4 meV more in the first or 8 meV in the second, and that gain is counted. One that runs out of steps may have up to 50 meV left. The size correction (after Kumagai and Oba) uses a static permittivity of 28 to 54 by axis.", "Where Nb has a partly filled d or f shell, its levels are less sure, since r²SCAN misplaces such a shell.", "O₂ is taken as no richer than at 1000 K and 1 bar, and all else is at 0 K.", "The remaining notes are on the crystal's structure and ground state.", "r²SCAN binds monovalent Cu in oxides too weakly against divalent Cu and the metal, by about 0.1 eV for each Cu atom in our test against measurement. So it makes Cu₂O unstable against CuO and Cu, though the real one is stable.", "r²SCAN puts Cu's and Ag's filled d levels too high, so such a compound's gap is typically 0.8 to 1.5 eV too narrow, and can close."], "caution": "Some of these results are doubtful; see the notes after them.", "values": {"host_band_gap_eV": 1.77, "stable_charges": null, "transition_levels": [{"charges": "+1/0", "above_valence_band_eV": 1.33, "below_conduction_band_eV": 0.44}, {"charges": "0/-1", "above_valence_band_eV": 1.4, "below_conduction_band_eV": 0.38}], "formation_energy_with_fermi_level_at_valence_band_top_eV": {"+1": 5.82, "0": 7.16, "-1": 8.55}, "formation_energy_with_fermi_level_in_mid_gap_eV": null, "growth_for_these_energies": {"favours_the_defect": "most", "chemical_potentials_from_elements_at_0_K_eV": {"Nb": -6.26}, "in_equilibrium_with": ["the phases into which the crystal would decompose, in its place", "elemental Cu", "solid CuO from the Materials Project", "solid Nb₂O₅ from the Materials Project"]}, "unpaired_electrons": {"+1": 0, "0": 1, "-1": 0}}, "structure": {"cell": {"a": 7.523, "b": 5.047, "c": 15.314, "beta": 107.35}, "sites": [["Cu", "4e", 0.2409, 0.244, 0.0801], ["Nb", "4e", 0.0164, 0.7448, 0.1645], ["Nb", "4e", 0.2478, 0.7494, 0.4242], ["Nb", "4e", 0.4911, 0.2378, 0.3324], ["O", "4e", 0.0032, 0.0692, 0.0987], ["O", "4e", 0.0849, 0.581, 0.7844], ["O", "4e", 0.1475, 0.0734, 0.4527], ["O", "4e", 0.2349, 0.6025, 0.1549], ["O", "4e", 0.2782, 0.0781, 0.8452], ["O", "4e", 0.3507, 0.6028, 0.5387], ["O", "4e", 0.416, 0.0724, 0.2182], ["O", "4e", 0.4585, 0.5737, 0.8995]], "relaxed_in": "r²SCAN", "starting_structure": "a calculated one from the Materials Project"}, "ground_state": {"method": "r²SCAN", "program": "our DFT code", "energy_above_hull_meV_per_atom": 18, "magnetic_order": "none"}, "notes_on_the_results": {"notes": ["Aligned by the mean electrostatic potential, HSE06's valence-band top lies 0.70 eV below r²SCAN's, and its conduction-band bottom 0.24 eV above r²SCAN's, whose gap is 0.84 eV with the supercell's settings. Unless it is said below, a deep level stays put while those edges move, so its depth changes by that edge's shift.", "At a charge of +3, it has 6 O at 1.96 to 2.17 Å, and one Cu atom has moved 0.8 Å away from it. At a charge of +1, it has 6 O at 2.03 to 2.25 Å, and one Cu atom has moved 1.0 Å away from it. At a charge of 0, with one unpaired electron and 65% of the atoms' spin on three Nb, it has 6 O at 2.09 to 2.22 Å, and one Cu atom has moved 1.0 Å away from it. At a charge of −1, it has 6 O at 2.09 to 2.21 Å, and one Cu atom has moved 0.9 Å away from it.", "These energies put the crystal 18 meV per atom above its competing phases of other formulas, which is within the functional's error, so it is taken as level with them, which narrows the chemical potentials' range or fixes them. From its element at 0 K, whatever else that would form, it costs 6.26 eV less.", "The following capture's numbers are only for information, and aren't settled, since the energy of one of its two charges isn't. At a charge of +2 the defect can capture an electron from the conduction-band bottom, which frees 0.90 eV. The atoms then move, by 2.2 amu^½ Å in mass-weighted distance, and give 0.42 eV to phonons, so the emission peaks at 0.48 eV. Of that relaxation, 0.12 eV is the correction for the cell's size, mostly for the ions' polarisation beyond it. The motion and its forces are only those within the cell. By the forces that set off that motion, the phonons' mean energy is 49 meV, and so the Huang–Rhys factor is 8.5. That makes the band 0.34 eV wide at half its height in the cold, and 0.39 eV at 300 K. The two states' parabolas cross 0.14 eV up, which is the classical barrier to capture without light. Any error in HSE06's gap passes into these energies. This capture is at the level (+2/+1), 0.88 eV above the valence-band top and 0.90 eV below the conduction-band bottom. That isn't among the levels above, since the state at a charge of +2 misses being stable by 0.02 eV where it comes nearest. In that state, with one unpaired electron and 65% of the atoms' spin on two Nb, it has 6 O at 1.99 to 2.21 Å, and one Cu atom has moved 1.0 Å away from it.", "At a charge of +3, but for the move of the valence-band top to HSE06's, holes are bound hardly more deeply than in the perfect crystal, if at all, and may lie on the host. So that charge isn't counted. A separate search, for the crystal's doping limits, found this defect lower, with a formation energy at the valence-band top of 2.57 eV at a charge of +5 and 3.49 eV at +4. So which charges are stable isn't settled, nor is any level or energy that this undercuts. Whether a charge more positive than +1 is stable isn't known, since that turns on an energy that this method can't give.", "These numbers aren't settled, and are only for information. The charges that came out stable are +3, +1, 0 and −1. With the Fermi level at the valence-band top, the formation energy came out at 4.03 eV at a charge of +3 and 4.95 eV at +2. Counted from the valence-band top, the runs put the level (+3/+1) at 0.89 eV. In mid-gap the formation energy came out at 6.70 eV.", "The charge 0 is stable by only 0.03 eV, which is within this method's error, so it may not be stable at all. Each charge's spin was chosen at a k-point that splits degenerate levels, and in PBEsol unless another came close there, so a higher one may be the true one. Only its likeliest places were calculated, so a lower one may have been missed. Only the nearest neighbours are listed, so longer bonds may be left out."], "on_the_method": {"known_error": "This sort of defect wasn't checked systematically, but donors' levels deeper than 0.1 eV were 0.4 eV from measured ones on average, and anion vacancies' 0.6 eV; formation energies were 0.5 eV off for Schottky and Frenkel pairs, nearly all in halides, and a like calculation of neutral oxygen vacancies was 0.8 eV off."}}, "run_times": {"this_property": ["Our DFT code, r²SCAN single point (48 atoms, 18 k-points): 26 s on 4 vCPUs (AMD EPYC).", "Our DFT code, HSE06 single point with band energies (48 atoms, 32 k-points, bands at 2 k-points): 9.2 min on 32 vCPUs (AMD EPYC).", "Our DFT code, r²SCAN single point with band energies (48 atoms, 36 k-points, bands at 4 k-points): 18 s on 16 vCPUs (AMD EPYC).", "Our DFT code, r²SCAN DFPT Γ-point phonons, permittivity and Born charges with their ground state (48 atoms, 48 k-points, further k-points of its own for the field's response): 11 min on 16 vCPUs (AMD EPYC).", "pydefect, finite-size charge corrections, 20 runs: 2 to 4 s each on 4 vCPUs, summing to 53 s.", "Its runs, timed or not, include those on the perfect crystal, and any on an element, but not those behind its hull of competing phases."]}}